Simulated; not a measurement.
{"formula": "K5AgO2Te", "space_group": "P4/mmm", "property": "refractive index and optical absorption", "method": {"name": "r²SCAN+rVV10 by independent particles, moved to HSE06's gap, without excitons, local fields, phonons or spin–orbit coupling", "program": "dft", "known_error": "In our tests on 54 crystals with direct gaps over 1.2 eV, it missed the refractive index measured below the gap by 3% on average, while Abbe numbers were about a quarter too high, and absorption near the edge was often only half the measured."}, "notes": ["If p, d or f levels of Te form a band edge, spin–orbit coupling mixes them, which can brighten a weak or forbidden transition, though not one that parity forbids, and can shrink the spread between polarisations.", "The onsets share the error of HSE06's gap. In our tests on 80 compounds of Cu or Ag, HSE06 missed the measured gap by 0.35 eV on average, and was usually too narrow.", "The remaining notes are on the crystal's structure and ground state.", "r²SCAN+rVV10 puts Cu's and Ag's filled d levels too high, so such a compound's gap is typically 0.6 to 1.1 eV too narrow, and can close."], "caution": "Some of these results are doubtful; see the notes after them.", "structure": {"cell": {"a": 5.326, "c": 9.283}, "sites": [["K", "1a", 0, 0, 0], ["K", "4i", 0, 0.5, 0.257], ["Ag", "1b", 0, 0, 0.5], ["O", "2g", 0, 0, 0.2841], ["Te", "1c", 0.5, 0.5, 0]], "relaxed_in": "r²SCAN+rVV10", "starting_structure": "a calculated one from the Alexandria database"}, "values": {"refractive_index_at_long_wavelengths": 1.81, "electronic_permittivity": 3.27, "refractive_index_at_589_nm": 1.89, "refractive_index_at_589_nm_by_polarisation": {"across c": 1.84, "along c": 1.97}, "birefringence_at_long_wavelengths": 0.097, "birefringence_at_589_nm": 0.125, "abbe_number": 13, "onset_of_direct_absorption_at_1_per_μm_eV": 3.23, "onset_above_band_gap_eV": 0.59, "onset_of_direct_absorption_at_10_per_μm_eV": 3.9, "direct_absorption_at_589_nm_per_μm": 0, "efficiency_of_an_ideal_solar_cell_0.5_μm_thick_by_direct_absorption_percent": 2.5}, "ground_state": {"method": "r²SCAN+rVV10", "program": "dft", "energy_above_hull_meV_per_atom": 3, "magnetic_order": "none"}, "notes_on_the_results": {"notes": ["Every transition is moved up by 1.10 eV, which makes the least direct gap 2.83 eV, as in HSE06. The band gap in HSE06 is 2.64 eV, and without phonons nothing is absorbed between the two.", "The transition across r²SCAN+rVV10's least direct gap, at X, is forbidden or nearly so: its Kane energy 2|p|²/m is under 0.01 eV. The first transition at that point whose mean Kane energy is 1 eV or more lies 1.52 eV higher.", "Direct absorption that is under 1 per μm, but can still matter in a thick piece, begins at the least direct gap of 2.83 eV.", "Some polarisation reaches 1 per μm at 3.21 eV, and at 3.38 eV all of them do, a spread of 0.17 eV. By axis, it is first reached at 3.38 eV across c and 3.21 eV along c.", "Up to 10 eV, the mean ε₂, smoothed by 0.1 eV, has 6 peaks, of which the lowest in energy and the most prominent are 2.3 at 4.1 eV, 2.6 at 4.5 eV, 4.3 at 5.8 eV and 4.6 at 7.5 eV.", "Sunlight (AM1.5G) offers 4.6 mA/cm² above the band gap of 2.64 eV, of which a film 500 nm thick on a mirror, with no reflection at its front, absorbs 1.2 by direct transitions. With only the radiative loss of a perfect absorber with that gap, a film's efficiency would be 2.5%.", "Spin–orbit coupling, which is left out, narrows the least direct gap by 0.17 eV, and may move the onsets by as much. The Abbe number would be lower, with the edge so near to blue light."]}, "run_times": {"this_property": ["HSE06 single point with band energies (9 atoms, 75 k-points, bands at 4 k-points): 65 s on 16 vCPUs (Intel Xeon).", "r²SCAN+rVV10 single point with independent-particle optics (9 atoms, 64 k-points, 93 bands, k·p interpolation between the k-points): 40 s on 4 vCPUs (Intel Xeon).", "r²SCAN+rVV10 single point with independent-particle optics (9 atoms, 64 k-points, 1 k-point for the optics, 18 empty bands): 21 s on 4 vCPUs (Intel Xeon).", "Together these used 21 vCPU-minutes."]}}